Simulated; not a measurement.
{"formula": "Pd9PtIn2", "space_group": "P4/mmm", "property": "relaxed structure and formation energy", "method": {"name": "r²SCAN", "program": "dft", "known_error": "On alloys and other crystals with few anions or none in our tests, it missed measured formation enthalpies by 0.05 eV per atom and volumes by 1.5% on average. Its competing phases and elements may have used any of our builds. Put on one zero, their energies agreed within 0.13 meV per atom in nine of ten, but about one magnetic run in fifty ended in another state."}, "notes": ["A learned potential took the relaxation's first steps, and DFT finished it. No distortion of lower symmetry was looked for, except any that an order of spins or orbitals brings, so the crystal may be unstable against one.", "The values with spin–orbit coupling rest on a further run, with no atom moved. All the others leave it out.", "The hull is built from a list of measured and predicted phases of these elements, in the same method. Most of those were relaxed by a learned potential and then loosely by DFT, which in a few left the potential's cell as it was.", "In our tests the cohesive energies of 22 transition metals missed by 0.4 eV per atom on average, and a compound carries its elements' errors in proportion.", "The states at the Fermi level are averaged over about 0.1 eV.", "A label such as Pd1 counts that element's sites, in the structure's order.", "The formation energy is relative to fcc Pd (ferromagnetic in r²SCAN, unlike the real metal; the moments lower that metal by about 10 meV per Pd atom), fcc Pt and tetragonal In.", "Our list of phases has no other structure of this formula, so none was compared."], "values": {"formation_energy_eV_per_atom": -0.33, "energy_above_hull_meV_per_atom": 21, "cohesive_energy_eV_per_atom": 4.28, "band_gap_eV": 0.0, "states_at_fermi_level_per_eV_per_atom": 1.0, "unenhanced_sommerfeld_coefficient_mJ_per_K2_per_mol_of_atoms": 2.36, "density_g_per_cm3": 12.25, "volume_Å3_per_atom": 15.61, "magnetic_order": "none", "formation_energy_with_spin_orbit_eV_per_atom": -0.332, "band_gap_with_spin_orbit_eV": 0.0, "states_at_fermi_level_with_spin_orbit_per_eV_per_atom": 0.94, "dimensions_of_bonding": 3, "is_polar": false, "nearest_neighbours_Å": {"Pd–Pd": 2.78, "Pd–Pt": 2.78, "Pd–In": 2.8}, "neighbours": {"Pd1": "8 Pd at 2.78 Å and 4 Pt at 2.80 Å [cuboctahedron]", "Pd2": "8 Pd (4 at 2.80 and 4 at 2.83 Å) and 4 In at 2.82 Å [cuboctahedron]", "Pd3": "4 In at 2.80 Å and 8 Pd (4 at 2.81 and 4 at 2.83 Å) [cuboctahedron]", "Pd4": "8 Pd (2 at 2.78, 4 at 2.80 and 2 at 2.81 Å), 2 Pt at 2.78 Å and 2 In at 2.81 Å [cuboctahedron]", "Pt": "12 Pd (8 at 2.78 and 4 at 2.80 Å) [cuboctahedron]", "In": "12 Pd (4 at 2.80, 4 at 2.81 and 4 at 2.82 Å) [cuboctahedron]"}, "shortest_distances_of_other_pairs_Å": {"Pt–In": 3.94, "Pt–Pt": 3.97, "In–In": 3.97}, "lowest_mixture_of_other_formulas": [{"formula": "Pd4In", "space_group": "I4/m", "share_of_atoms": 0.833, "formation_energy_eV_per_atom": -0.414, "structure_is_from": "our own calculations"}, {"formula": "PdPt", "space_group": "R-3m", "share_of_atoms": 0.167, "formation_energy_eV_per_atom": -0.04, "structure_is_from": "the Materials Project"}], "energy_above_that_mixture_meV_per_atom": 21}, "structure": {"cell": {"a": 3.966, "c": 11.909}, "sites": [["Pd", "1a", 0, 0, 0], ["Pd", "2e", 0, 0.5, 0.5], ["Pd", "2g", 0, 0, 0.3307], ["Pd", "4i", 0, 0.5, 0.1637], ["Pt", "1c", 0.5, 0.5, 0], ["In", "2h", 0.5, 0.5, 0.3312]], "relaxed_in": "r²SCAN", "before_relaxation": {"source": "a calculated one from the Alexandria database", "space_group": "P4/mmm", "cell": {"a": 4.003, "c": 12.042}, "sites": [["Pd", "1a", 0, 0, 0], ["Pd", "2e", 0, 0.5, 0.5], ["Pd", "2g", 0, 0, 0.3307], ["Pd", "4i", 0, 0.5, 0.1632], ["Pt", "1c", 0.5, 0.5, 0], ["In", "2h", 0.5, 0.5, 0.3313]]}}, "notes_on_the_results": {"notes": ["The relaxed crystal is itself among the listed phases, one from Alexandria.", "No lower state came from starting with parallel or opposed spins."]}, "run_times": {"relaxation_and_ground_state": ["The learned potential PET-MAD, first guess at the structure, which DFT may not use (12 atoms): 22 s on 4 vCPUs (AMD EPYC).", "r²SCAN single point, 17 runs (12 atoms): from 11 s (243 k-points, light settings) to 43 s (243 k-points, spin-polarised, light settings) on 4 vCPUs, summing to 7.0 min.", "r²SCAN single point, 4 runs (spin-polarised, light settings): from 14 s to 17 s (both of those: 12 atoms, 243 k-points) on 16 vCPUs (AMD EPYC), summing to 61 s.", "r²SCAN relaxation, 2 runs (12 atoms): 11 s (196 k-points, 5 steps) and 12 s (486 k-points, 4 steps) on 16 vCPUs (AMD EPYC).", "r²SCAN single point with band energies (12 atoms, 256 k-points, bands at 126 k-points): 12 s on 16 vCPUs (AMD EPYC).", "r²SCAN single point with density of states (12 atoms, 150 k-points, 1,200-point k-mesh for the density of states): 10 s on 16 vCPUs (AMD EPYC).", "r²SCAN+SOC single point with density of states (12 atoms, 150 k-points, 1,200-point k-mesh for the density of states): 34 s on 16 vCPUs (AMD EPYC).", "Together these used 67 vCPU-minutes."]}}